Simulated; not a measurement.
{"formula": "Ag2P3", "space_group": "C2/m", "property": "point defect", "of": {"defect": "As on P's site", "site": ["P", "4i", 0.32, 0, 0.0256]}, "method": {"name": "HSE06 supercell at one k-point, with the atoms held where r²SCAN left them after a search in PBEsol, and corrected for its size", "program": "VASP 6.6.1, with our DFT code for the band gap and the permittivities, and pydefect 0.10.1 for the correction", "known_error": "This sort of defect wasn't checked systematically, but donors' levels deeper than 0.1 eV were 0.3 eV from measured ones on average, and anion vacancies' 0.5 eV."}, "notes": ["VASP then ran HSE06 on one of the defect's structures and on the perfect cell, with the atoms held. Those are the states that were stable in r²SCAN or might become so, and the hybrid hasn't tested any other charge. The valence-band top is the perfect cell's highest level, moved by r²SCAN's step from its k-point to the true top, and the gap of 1.0 eV is HSE06's by our DFT code.", "An electron that might trap itself beside it wasn't sought. Only the nearest neighbours are listed, so longer bonds may be left out."], "structure": {"cell": {"a": 5.984, "b": 14.839, "c": 4.681, "beta": 109.64}, "sites": [["Ag", "4e", 0.25, 0.25, 0], ["Ag", "4h", 0, 0.1007, 0.5], ["P", "4i", 0.32, 0, 0.0256], ["P", "8j", 0.1698, 0.3814, 0.6846]], "relaxed_in": "r²SCAN", "starting_structure": "a calculated one, made by putting other elements into a structure from the Materials Project or the Crystallography Open Database and relaxing it with the learned potential PET-OMat"}, "values": {"host_band_gap_eV": 1.02, "stable_charges": [0], "transition_levels": []}, "ground_state": {"method": "r²SCAN", "program": "our DFT code", "energy_above_hull_meV_per_atom": 14, "magnetic_order": "none"}, "notes_on_the_results": {"notes": ["Charges from +2 to −2 were calculated, in a supercell of 50 atoms whose images lie 9.8 Å apart. There, at one mean-value k-point, away from Γ, VASP relaxed 16 defect structures with PBEsol, and then, with r²SCAN, the best at each charge that the defect held. A relaxation stops, often at its first step in the second functional, once it is predicted to gain under 4 meV more in the first or 8 meV in the second, and that gain is counted. One that runs out of steps may have up to 50 meV left. The size correction (after Kumagai and Oba) uses a static permittivity of 13.4 to 17.9 by axis. Of two sites it is on the one that is lowest at a charge of 0, by 0.14 eV in PBEsol. Its other charges were started only there, and on another site its levels may differ.", "The defect is neutral at every Fermi level, with no level found in the gap. No positive state was found to be stable in the gap. No negative state was found to be stable in the gap.", "Counting from the valence-band top, the study from r²SCAN's energies, in the same gap, has no level in the gap.", "At a charge of 0, it has 3 P at 2.33 to 2.36 Å, where P had 3 P at 2.21 to 2.25 Å.", "The remaining notes are on the crystal's structure and ground state.", "At its size, the gap in r²SCAN is typically 20 to 40% too narrow, by our tests, and can be under half the real one."]}, "run_times": {"this_property": ["Our DFT code, r²SCAN single point (10 atoms, 48 k-points): 8 s on 4 vCPUs (Intel Xeon Platinum 8488C).", "Our DFT code, HSE06 single point with band energies (10 atoms, 81 k-points, bands at 8 k-points): 2.7 min on 16 vCPUs (Intel Xeon).", "Our DFT code, r²SCAN single point with band energies (10 atoms, 108 k-points, bands at 4 k-points): 3 s on one H100 GPU.", "Our DFT code, r²SCAN DFPT Γ-point phonons, permittivity and Born charges with their ground state (10 atoms, 135 k-points, further k-points of its own for the field's response): 67 s on 16 vCPUs (AMD EPYC).", "pydefect, finite-size charge corrections, 12 runs: 2 to 3 s each on 4 vCPUs (AMD EPYC), summing to 30 s.", "Its runs, timed or not, include those on the perfect crystal, and the semilocal search for the defect's structures."]}}